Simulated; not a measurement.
{"property": "XPS core-level shifts at a defect", "host": "bulk 2H-WSe₂", "formula": "WSe2", "space_group": "P6_3/mmc", "defect": "N on a site of Se next to a vacancy of Se", "symbol": "N_Se–v_Se(+1)", "charge": 1, "series": ["Core-level shifts of N in bulk 2H-WSe₂", "Core-level shifts of the host's atoms around a guest on a site of Se next to a vacancy of Se in bulk 2H-WSe₂"], "method": "Every value is calculated by DFT, and not measured, in the plane-wave PAW program VASP 6.6.1. The cell has 120 sites, on the measured lattice (Schutte et al., Journal of Solid State Chemistry, 1987, doi:10.1016/0022-4596(87)90057-0), with one mean-value k-point, a cutoff of 410 eV and the PAW files N, Se_GW and W_sv. The start is the lowest state of this charge in an earlier search of many sites, shapes and spins, in r²SCAN and HSE06. Its relaxation is in the meta-GGA r²SCAN, as a closed shell. That state's bonds, charges and core levels are used to choose at most three atoms, within 5.5 Å of the defect. On that structure, r²SCAN, the screened hybrid HSE06 and the GGA PBEsol give each one's binding energy as the difference of two total energies (ΔSCF), without and with a whole core hole. Its electron leaves the cell, the valence electrons relax, and the atoms and the other core electrons are held. The hole has no spin, and there is no spin–orbit coupling. Such an energy holds a constant of the PAW file, so only its shift is given, from a reference in the same supercell. Our own code aligns each cell with the perfect one by its far atoms' core levels, and takes out the potential of a charged defect's images, as Kumagai and Oba's point charges (Phys. Rev. B 89, 195205) in the crystal's calculated static permittivity. Bader charges are from critic2, with the smooth valence density summed in the whole density's basins, so they can differ from all-electron ones. The warm-ups start from neutral atoms' density, which in a charged cell draws a harmless warning from VASP's mixer (BRMIX).", "definitions": "A positive shift is to a higher binding energy. It's that between two peaks of one sample, with one Fermi level, in the limit of few defects. A defect that moves the Fermi level also moves all the peaks together, which isn't counted. A charged defect's own potential is counted, with no screening by free carriers or by a nearby defect of the other sign. The initial-state part is from the Kohn–Sham core level in the ground state, and the screening part is the rest, which is negative where the electrons screen the hole better than at the reference. The final state is the one that an SCF with a closed shell reached, and there are no satellites, widths or intensities. Few atoms lie beside a dilute defect, so a shift doesn't show that its peak could be seen. A small v is a vacancy.", "lab_check": "This method missed its lab check, whose mark was a mean miss of 25%. On 36 shifts of a host's atom with one or two known bonds changed, r²SCAN's mean miss was 0.63 eV, or 56% of the measured shifts' mean size (59% in HSE06 and 52% in PBEsol). Of the 34 that were measured at 0.3 eV or more, it gave 33 the right sign and 1 almost no shift, but it gave the smaller shift of Si–H in silicon the wrong sign. All are lines of O, C, Si, Ge or As, so no metal's line was checked, and none was measured at a lone defect in a bulk crystal. They are of the same bond at a surface, at an interface or in a film, where its strain, screening and charge differ. Our shift was too large in 13 of the 14 where our defect was charged (mostly O–H), and too small in 15 of the 22 where it was neutral. On 6 shifts between two forms of a guest, mostly in heavily doped or implanted samples, r²SCAN's mean miss was 2.55 eV (89%), with every sign right. Most of that miss is from two shifts in SiO₂ between forms of opposite charge, which it made about 2.5 times too large.", "known_error": "In our tests in r²SCAN, a cell about twice as large moved 35 shifts at 16 charged defects by a mean 0.02 eV (1.5% of their mean size) and at most 0.08, and 12 shifts at 6 neutral ones by a mean 0.04 eV (6%) and at most 0.15, at a deep defect in silicon. A cutoff of 600 eV with harder PAW files for the light elements moved 20 shifts by a mean 0.01 eV (0.7%). Like atoms' core levels in the perfect cells differ by up to 0.04 eV, and mostly by under 0.01, so a shift of under 0.1 eV means little. Searching 61 defects again, with three times the random moves, found a lower state at 7 of their 183 stable charges (4%).", "lines": [{"line": "N 1s", "atom": "N1", "which": "the defect's own N", "neighbours_in_r²SCAN": "3 W at 1.95 Å", "Bader_charge_in_r²SCAN_e": -1.39, "against": "the line of N_Se(-1) in the same crystal", "shift_eV": {"r²SCAN": 2.26, "HSE06": 2.37, "PBEsol": 2.1}, "agreement_between_methods": "The three methods agree on the sign. They span 0.27 eV, or 12% of their mean size.", "parts_in_r²SCAN_eV": {"initial_state": 2.06, "screening": 0.2}, "alignment_and_images_included_in_r²SCAN_eV": 0.43, "reference_sites_in_r²SCAN": [{"neighbours": "3 W at 2.02 Å", "Bader_charge_e": -1.25}]}, {"line": "W 4f", "atom": "W2", "which": "the W whose bonds the defect changes most, or one of several such, which is on or near a site of its own, 1.9 Å from the nearest part of the defect", "neighbours_in_r²SCAN": "1 N at 1.95 Å and 4 Se at 2.50 to 2.51 Å", "Bader_charge_in_r²SCAN_e": 1.31, "against": "the line of W in the perfect crystal", "note": "With the hole the lowest empty level lies only 0.18 eV in r²SCAN and 0.15 eV in PBEsol above the highest filled one, at this k-point. So some charge may have fallen towards that hole, or another final state may lie close by, and this shift is less sure.", "shift_eV": {"r²SCAN": 0.67, "HSE06": 0.73, "PBEsol": 0.6}, "agreement_between_methods": "The three methods agree on the sign. They span 0.13 eV, or 20% of their mean size.", "parts_in_r²SCAN_eV": {"initial_state": 0.73, "screening": -0.06}, "alignment_and_images_included_in_r²SCAN_eV": 0.12, "reference_sites_in_r²SCAN": [{"neighbours": "6 Se at 2.52 to 2.53 Å", "Bader_charge_e": 1.1}]}, {"line": "Se 3d", "atom": "Se10", "which": "of the Se at and around the defect, the one with the largest initial-state shift, which is on or near a site of its own, 3.2 Å from the nearest part of the defect", "neighbours_in_r²SCAN": "3 W at 2.50 to 2.55 Å", "Bader_charge_in_r²SCAN_e": -0.52, "against": "the line of Se in the perfect crystal", "shift_eV": {"r²SCAN": 0.49, "HSE06": 0.51, "PBEsol": 0.46}, "agreement_between_methods": "The three methods agree on the sign. They span 0.05 eV, or 10% of their mean size.", "parts_in_r²SCAN_eV": {"initial_state": 0.52, "screening": -0.03}, "alignment_and_images_included_in_r²SCAN_eV": 0.12, "reference_sites_in_r²SCAN": [{"neighbours": "3 W at 2.52 to 2.53 Å", "Bader_charge_e": -0.55}]}], "structure_in_r²SCAN": {"shape": "One N lies between the sites, with 3 W at 1.95 Å. A 3-fold site of Se is empty, 1.11 Å from the N. A 3-fold site of Se is empty, 2.23 Å from the N. The two empty sites are 3.33 Å apart.", "largest_force_eV_per_Å": 0.02, "triplet_above_the_closed_shell_at_this_structure_and_k_point_eV": 0.73, "nearest_and_most_shifted_atoms": {"columns": "atom, x, y and z (Å from the defect's middle), Bader charge (e), and initial-state shift (eV; N 1s, Se 3d and W 4f) from its own site in the perfect crystal, or for one of the defect's own atoms from its reference", "rows": ["N1 -0.004 -0.001 0.374 -1.39 +2.06", "W2 -0.001 -1.867 -0.186 +1.31 +0.73", "W3 1.611 0.932 -0.188 +1.30 +0.73", "W4 -1.619 0.933 -0.189 +1.30 +0.73", "Se5 3.226 0.021 1.490 -0.52 +0.51", "Se6 1.631 2.785 1.490 -0.52 +0.52", "Se7 3.231 0.008 -1.863 -0.55 +0.44", "Se8 1.594 -2.812 1.490 -0.52 +0.51", "Se9 -1.599 -2.807 1.490 -0.52 +0.52", "Se10 -3.230 0.021 1.489 -0.52 +0.52", "Se11 1.620 2.799 -1.862 -0.55 +0.44", "Se12 -1.639 2.787 1.489 -0.52 +0.52", "Se13 1.610 -2.809 -1.863 -0.55 +0.44", "Se14 -1.612 -2.806 -1.864 -0.55 +0.44", "Se15 -3.240 0.009 -1.864 -0.55 +0.44", "Se16 -1.632 2.802 -1.863 -0.55 +0.44"]}, "references": {"N_Se(-1)": "One N lies 0.70 Å from a 3-fold site of Se, with 3 W at 2.02 Å."}, "primitive_cell_Å": ["3.2820 0.0000 0.0000", "-1.6410 2.8423 0.0000", "0.0000 0.0000 12.9600"], "supercell_matrix": [[0, -4, 0], [1, 0, 1], [-5, -3, 0]], "nearest_image_Å": 13.1}, "run_times": ["r²SCAN relaxation in VASP, with core levels and a triplet's single point, 2 runs (119 to 120 atoms): 635 to 810 s each on 16 vCPUs (AMD EPYC, Intel Xeon).", "r²SCAN relaxation of the perfect cell in VASP, with core levels (120 atoms): 370 s on 16 vCPUs (AMD EPYC).", "r²SCAN single point in VASP, and its Bader charges in critic2, 3 runs (119 to 120 atoms): 210 to 361 s each on 16 vCPUs (AMD EPYC).", "r²SCAN single points without a core hole and with each, in VASP, from a semilocal warm-up, 4 runs (119 to 120 atoms): 306 to 968 s each on 16 vCPUs (AMD EPYC).", "HSE06 single point without a core hole, in VASP, from a semilocal warm-up, 3 runs (119 to 120 atoms): 1,590 to 1,777 s each on 16 vCPUs (AMD EPYC).", "HSE06 single point with a core hole, in VASP, from a semilocal warm-up, 6 runs (119 to 120 atoms): 832 to 1,933 s each on 16 vCPUs (AMD EPYC, Intel Xeon).", "PBEsol single points without a core hole and with each, in VASP, from a semilocal warm-up, 4 runs (119 to 120 atoms): 191 to 679 s each on 16 vCPUs (AMD EPYC, Intel Xeon).", "PBEsol single point without a core hole, in VASP, from a semilocal warm-up (120 atoms): 175 s on 16 vCPUs (AMD EPYC)."]}